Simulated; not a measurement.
{"formula": "AuPClF3", "space_group": "Pnma", "property": "effective masses", "method": {"name": "r²SCAN+rVV10 without spin–orbit coupling or phonons, as the bare bands' conductivity masses, averaged over each edge's carriers at 300 K", "program": "The DFT code and BoltzTraP2 26.3.1", "known_error": "We have no test on crystals of molecules, whose masses depend strongly on the functional, and whose real carriers often hop as small polarons."}, "notes": ["A carrier's mass is the harmonic mean over directions.", "The distance to the next band is the least at one k-point, among the states within 0.1 eV of the edge.", "Spin–orbit coupling on its heavy atoms can change the masses markedly.", "Spin–orbit coupling splits a degenerate valence top, and can make the holes' density-of-states mass lighter.", "Values are capped at 50 mₑ. A heavier mass is only rough, and the interpolation's noise can make it far too light.", "Coordinates of k are in the reciprocal axes of the conventional cell.", "The remaining notes are on the crystal's structure and ground state.", "In a crystal of molecules, the gap in r²SCAN+rVV10 was typically 35 to 45% narrower than by G₀W₀ in our tests.", "With spin–orbit coupling a gap in r²SCAN+rVV10 is usually too narrow, so it needn't be nearer the real one than the gap without."], "structure": {"cell": {"a": 17.828, "b": 5.348, "c": 4.513}, "sites": [["Au", "4c", 0.0314, 0.25, 0.1442], ["P", "4c", 0.1475, 0.25, -0.0056], ["Cl", "4c", 0.4172, 0.25, 0.1179], ["F", "4c", 0.1703, 0.25, 0.6653], ["F", "8d", 0.1959, 0.0299, 0.105]], "relaxed_in": "r²SCAN+rVV10", "starting_structure": "a measured one from the Crystallography Open Database"}, "values": {"electron_mass_mₑ": 0.9, "electron_masses_by_direction_mₑ": {"along b": 0.53, "along c": 0.93, "along a": 2.6}, "electron_density_of_states_mass_mₑ": 1.6, "effective_density_of_conduction_states_at_300_K_per_cm3": 4.9e+19, "conduction_bottom_at": "near k = (0, 0.43, 0)", "distance_to_the_next_conduction_band_eV": 0.0, "hole_mass_mₑ": 1.2, "hole_masses_by_direction_mₑ": {"along b": 0.52, "along c": 1.8, "along a": "over 50"}, "hole_density_of_states_mass_mₑ": 2.7, "effective_density_of_valence_states_at_300_K_per_cm3": 1.1e+20, "valence_top_at": "zone-boundary point k = (0, 0, 0.5)", "distance_to_the_next_valence_band_eV": 0.0}, "ground_state": {"method": "r²SCAN+rVV10", "program": "dft", "energy_above_hull_meV_per_atom": 0, "magnetic_order": "none"}, "notes_on_the_results": {"notes": ["Holes, whose edge lies at the zone-boundary point k = (0, 0, 0.5): 0.52 mₑ along b, 1.82 along c and 340 along a, with a harmonic mean of 1.22. Their density-of-states mass, with all bands and valleys, is 2.71 mₑ. Two bands meet at the edge, to within 5 meV.", "The remaining notes are on the crystal's structure and ground state.", "Its volume ends 7% smaller than in the measured structure from which it began. The calculation leaves out thermal and zero-point expansion."]}, "run_times": {"this_property": ["r²SCAN+rVV10 single point with band energies, 6 runs (24 atoms, 24 k-points): from 8 s (bands at 36 k-points) to 37 s (bands at 320 k-points) on 16 vCPUs, summing to 2.2 min.", "r²SCAN+rVV10 single point with band energies (24 atoms, 24 k-points, bands at 2 k-points): 19 s on 4 vCPUs (Intel Xeon).", "BoltzTraP2, band interpolation and Boltzmann transport (24 atoms, 10 bands, 541 irreducible k-points): 14 s on 4 vCPUs (AMD EPYC).", "Together these used 38 vCPU-minutes."]}}